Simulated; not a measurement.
{"formula": "CaFe2SiC", "space_group": "Cmcm", "property": "orbital make-up of the electronic states", "method": {"name": "r²SCAN, with Löwdin's projections of the states", "program": "our DFT code", "known_error": "In our tests on 61 crystals, our DFT code and VASP agreed within 0.05 eV on a centre and 1 point on a share nine times in ten, but another choice of orbitals often changes a share by 10 to 60% of itself, and typically moves a centre by 0.1 eV, or by 0.3 for an early metal's d and 0.7 for a metal's p."}, "notes": ["Our DFT code projects the states on free atoms' orbitals, made orthogonal by Löwdin's method, and our own script averages over energy, so counts and shares are approximate.", "A shell's centre is the mean energy of the middle 80% of its filled states, over all its element's atoms, and its marks are the means around their 10% and 90% points. Its count includes its share of the bonds, so a formally empty shell has one too.", "Energies are from the Fermi level, and states are counted down to −12 eV, or −17 for Si 3p and C 2p. A shell may have gaps between its marks, so its centre is a mean and needn't be a level. Weight in a distant band can pull a mark far out, and the centre too.", "Densities of states are of both spins, and are converged to about 5%, except beside narrow peaks and in dips. Those at the Fermi level are averaged over about 0.1 eV, so beside a steep edge they take in its tail.", "The rest of the states lies in shells that aren't named, such as most elements' outer s, or in no orbital, as between the atoms. Most metals' empty p shells aren't projected on, so their neighbours' counts and shares take in part of that weight.", "The empty d shell of Ca is projected on for the shares, and not for the counts.", "The d shell of Ca is wide enough to take in part of the neighbours' states, so its weight at the Fermi level can be too high.", "The remaining notes are on the crystal's structure and ground state.", "r²SCAN puts the magnetic metals Cr, Fe and Co too low in energy beside many of their compounds, so one that has been made can seem unstable, most of all where that element is among its competing phases.", "r²SCAN can give a metal moments that are too large, or that the real one lacks, and can choose the wrong order."], "structure": {"cell": {"a": 3.679, "b": 10.471, "c": 7.027}, "sites": [["Ca", "4c", 0, 0.4564, 0.25], ["Fe", "8f", 0, 0.1667, 0.0556], ["Si", "4c", 0, 0.7328, 0.25], ["C", "4a", 0, 0, 0]], "relaxed_in": "r²SCAN", "starting_structure": "a calculated one, made by putting other elements into a structure from the Materials Project or the Crystallography Open Database and relaxing it with the learned potential PET-OMat"}, "values": {"filled_shells": {"Fe 3d": {"electrons_per_atom": 6.8, "centre_eV": -2.43, "lower_mark_eV": -4.4, "upper_mark_eV": -0.7}, "Si 3p": {"electrons_per_atom": 3.3, "centre_eV": -3.33, "lower_mark_eV": -5.1, "upper_mark_eV": -1.1}, "C 2p": {"electrons_per_atom": 3.4, "centre_eV": -3.08, "lower_mark_eV": -4.6, "upper_mark_eV": -0.9}}, "states_at_the_fermi_level_per_eV_per_atom": 0.44, "mean_states_per_eV_per_atom_in_ranges_from_the_fermi_level": {"−1.5 to 0 eV": 0.8, "−0.3 to 0 eV": 0.55, "0 to 0.3 eV": 0.35, "0 to 1.5 eV": 0.49}, "shares_at_the_fermi_level_percent": {"Fe 3d": 64, "Si 3p": 10, "Ca 3d": 9, "C 2p": 9, "the rest": 7}, "states_at_the_fermi_level_per_eV_per_atom_of_its_element": {"Ca 3d": 0.2, "Fe 3d": 0.7, "Si 3p": 0.22, "C 2p": 0.2}}, "ground_state": {"method": "r²SCAN", "program": "our DFT code", "energy_above_hull_meV_per_atom": 140, "magnetic_order": "antiferromagnetic"}, "notes_on_the_results": {"notes": ["Within 1.5 eV of the Fermi level the density of states, per eV and atom and averaged over about 0.1 eV, is highest (1.28) at −1.15 eV. It stays above half of that from −1.73 to −0.88 eV, which reaches beyond those 1.5 eV. Within 1.5 eV of the Fermi level it is lowest (0.31) at +0.15 eV."]}, "run_times": {"this_property": ["Our DFT code, r²SCAN single point with density of states, 2 runs (20 atoms, 200 k-points, 1,260-point k-mesh for the density of states, spin-polarised): 2.2 to 2.6 min each on 16 vCPUs (AMD EPYC).", "Of these, the runs added for the analysis of the shells (methods run: r²SCAN) used 41 vCPU-minutes.", "Of these, the runs added for the analysis of the Fermi level (methods run: r²SCAN) used 35 vCPU-minutes.", "A calculation may also rest on runs that weren't added for it."]}}